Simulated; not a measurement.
{"material": "Cmcm VB(010) on Fd-3m Ti₂C(100)", "family": "joints between two conductors", "design": {"substrate": "Ti2C", "film": "VB", "fit": 1}, "method": "One abrupt interface between two stoichiometric slabs in vacuum, at 0 K, with the film strained to the substrate. Each crystal was relaxed beforehand in r²SCAN+rVV10 in VASP. The learned potential PET-MAD ranked its faces and endings, and with D3 chose the arrangement, and but for a ferromagnet set the film's thinning and inner displacements and each slab's far face, which DFT holds as they are. r²SCAN+rVV10 in our DFT code (PAW, 480 eV, dipole correction) relaxed up to 6 Å on each side of the interface, and the same atoms of each slab alone, for up to three pairs of endings. The values are those of the pair with the highest work of separation less what its two cuts cost in the potential.", "check_against_measurements": {"summary": "The works were compared with published values for 30 pairs. The 6 pairs of solid elements, whose values rest on estimated surface energies, were 0.27 J/m² off (root mean square), but the 24 of a metal on a carbide, nitride or boride, mostly measured as liquid drops and then raised by 28% (the median by which the solid metals' calculated surface energies exceed their liquids' measured surface tensions), were 1.3 J/m² too high on average, and their differences hardly beat predicting none (1.15 against 1.26 J/m²). The work functions of 41 faces, nearly all of elements, were 0.31 eV off, and 0.11 eV too low on average. Works between other compounds, and the distance, are unchecked. About a fifth of the library was added after this comparison: most of its magnets, ordered alloys and semimetals, every crystal of over 24 atoms, and those with Pr, Nd or a noble gas.", "properties": {"work of separation": {"bar": "missed, with an error in a change of 1.18 J/m², against a bar of 0.45 and 1.44 for predicting no change", "least_change_taken_as_resolved": "1.45 J/m²"}, "contact potential": {"bar": "missed, with an error in a change of 0.41 eV, against a bar of 0.30 and 0.82 for predicting no change", "least_change_taken_as_resolved": "0.45 eV"}}}, "warnings": ["Nothing tests whether the two crystals would react, or whether this interface could be grown. Other faces, endings or oxygen contents can give very different values."], "substrate": {"formula": "Ti2C", "space_group": "Fd-3m", "lattice_lengths_A": [8.612, 8.612, 8.612], "face": "(100)", "cells_in_the_ending": 1, "outer_planes_before_relaxing": "Ti₄C₂, Ti₄C₂ at 2.2 Å", "bare_work_function_eV": 3.85}, "film": {"formula": "VB", "space_group": "Cmcm", "lattice_lengths_A": [3.031, 7.999, 2.955], "face": "(010)", "cells_in_the_ending": 1, "outer_planes_before_relaxing": "V, B at 0.7 Å, B at 1.7 Å, V at 2.4 Å", "bare_work_function_eV": 3.76}, "fit": "4 cells of VB(010) on 1 of Ti₂C(100), with [100] along [011], in 37.1 Å² and 84 atoms; the film is strained by +3.0% and +0.5% in the plane and −0.4% along its normal", "values": {"work_of_separation_J_per_m2": 6.23, "shortest_distance_across_A": 1.99, "contact_potential_eV": -0.1}, "standard_errors": {}, "definitions": {"work_of_separation_J_per_m2": "The energy to part the interface into two relaxed slabs, with the film still strained.", "shortest_distance_across_A": "The shortest distance between an atom of the substrate and one of the film.", "contact_potential_eV": "The film's work function less the substrate's, on the bare faces that join."}, "search": ["the learned potential PET-MAD, with D3's dispersion, relaxed 32 placings of 2 pairs of endings, and has a work of separation of 6.62 J/m² for this one", "Ti₂C ends, before relaxing and in one cell of its face, in Ti₄C₂, Ti₄C₂ at 2.2 Å", "VB ends, before relaxing and in one cell of its face, in V, B at 0.7 Å, B at 1.7 Å, V at 2.4 Å"], "other_endings": [], "bonding": "shortest distance across 1.99 Å (V–C, the film's atom first); contacts within 1.17 times their covalent radii and 0.7 Å of both atoms' shortest: V–C 5.4 per nm² at 1.99 Å, B–Ti 10.8 per nm² at 2.42–2.50 Å, V–Ti 21.6 per nm² at 2.80–2.86 Å", "structure": {"cell_A": [[6.089, 0.0, 0.0], [0.0, 6.089, 0.0], [0.0, 0.0, 35.84]], "symbols": "Ti Ti C C Ti Ti Ti Ti C C Ti Ti Ti Ti C C Ti Ti Ti Ti C C Ti Ti Ti Ti C C Ti Ti Ti Ti C C Ti Ti V B B V V B B V V B B V V B B V V B B V V B B V V B B V V B B V V B B V V B B V V B B V V B B V", "substrate_atoms": 36, "positions_from_the_learned_potential_A": [[6.09, 1.42, 6.82], [0.0, 4.67, 6.81], [4.57, 6.09, 6.59], [1.51, 6.09, 6.59], [3.04, 4.66, 6.74], [3.04, 1.43, 6.74], [1.58, 6.09, 8.8], [4.51, 0.0, 8.8], [3.04, 1.51, 8.8], [3.04, 4.58, 8.8], [4.49, 3.05, 8.81], [1.6, 3.04, 8.81], [3.04, 4.5, 10.89], [3.04, 1.6, 10.89], [1.52, 3.04, 10.91], [4.57, 3.04, 10.91], [6.09, 1.59, 10.96], [0.0, 4.5, 10.96], [4.64, 3.05, 13.01], [1.45, 3.05, 13.01], [0.0, 4.57, 13.05], [0.0, 1.53, 13.05], [1.44, 0.0, 13.06], [4.65, 0.0, 13.06], [0.0, 1.44, 15.14], [0.0, 4.66, 15.14], [4.58, 0.0, 15.14], [1.52, 0.0, 15.14], [3.05, 4.66, 15.16], [3.05, 1.44, 15.15], [1.61, 0.0, 17.28], [4.49, 0.0, 17.27], [3.05, 1.55, 17.18], [3.05, 4.54, 17.18], [4.53, 3.05, 17.32], [1.57, 3.05, 17.32], [3.05, 0.0, 29.25], [4.57, 1.52, 28.72], [4.57, 0.0, 27.7], [0.01, 1.52, 27.04], [4.57, 0.0, 25.39], [3.05, 1.53, 24.74], [3.05, 0.0, 23.73], [4.57, 1.53, 23.07], [3.05, 0.0, 21.43], [4.59, 1.52, 20.77], [4.58, 0.0, 19.76], [0.01, 1.53, 19.1], [0.01, 0.0, 29.25], [1.53, 1.52, 28.72], [1.53, 0.0, 27.7], [3.05, 1.52, 27.04], [1.53, 0.0, 25.39], [0.01, 1.53, 24.74], [0.01, 0.0, 23.73], [1.53, 1.53, 23.07], [0.01, 0.0, 21.42], [1.52, 1.52, 20.77], [1.53, 0.0, 19.75], [3.05, 1.53, 19.15], [3.05, 3.05, 29.25], [4.57, 4.57, 28.72], [4.57, 3.05, 27.7], [0.01, 4.57, 27.04], [4.57, 3.05, 25.39], [3.05, 4.57, 24.74], [3.05, 3.05, 23.73], [4.57, 4.57, 23.07], [3.05, 3.05, 21.43], [4.59, 4.57, 20.77], [4.58, 3.05, 19.75], [0.01, 4.57, 19.1], [0.01, 3.05, 29.25], [1.53, 4.57, 28.72], [1.53, 3.05, 27.7], [3.05, 4.57, 27.04], [1.53, 3.05, 25.39], [0.01, 4.57, 24.74], [0.01, 3.05, 23.73], [1.53, 4.57, 23.07], [0.01, 3.05, 21.42], [1.52, 4.57, 20.77], [1.53, 3.05, 19.75], [3.05, 4.56, 19.15]], "relaxed_positions_A": [[6.09, 1.42, 6.82], [0.0, 4.67, 6.81], [4.57, 6.09, 6.59], [1.51, 6.09, 6.59], [3.04, 4.66, 6.74], [3.04, 1.43, 6.74], [1.58, 6.09, 8.8], [4.51, 0.0, 8.8], [3.04, 1.51, 8.8], [3.04, 4.58, 8.8], [4.49, 3.05, 8.81], [1.6, 3.04, 8.81], [3.04, 4.5, 10.89], [3.04, 1.6, 10.89], [1.52, 3.04, 10.91], [4.57, 3.04, 10.91], [6.09, 1.59, 10.96], [0.0, 4.5, 10.96], [4.65, 3.05, 13.01], [1.44, 3.05, 13.01], [0.0, 4.57, 13.06], [0.0, 1.53, 13.06], [1.44, 0.0, 13.09], [4.65, 0.0, 13.09], [0.0, 1.44, 15.16], [0.0, 4.65, 15.16], [4.57, 0.0, 15.18], [1.52, 0.0, 15.18], [3.05, 4.65, 15.21], [3.05, 1.44, 15.21], [1.59, 0.0, 17.33], [4.5, 0.0, 17.33], [3.05, 1.55, 17.22], [3.05, 4.54, 17.22], [4.53, 3.05, 17.4], [1.56, 3.05, 17.4], [3.05, -0.0, 29.35], [4.57, 1.52, 28.81], [4.57, 0.0, 27.8], [0.0, 1.52, 27.13], [4.57, 0.0, 25.49], [3.05, 1.52, 24.83], [3.05, 0.0, 23.83], [4.57, 1.52, 23.15], [3.05, 0.0, 21.52], [4.58, 1.52, 20.84], [4.57, 0.0, 19.82], [0.0, 1.53, 19.16], [0.0, -0.0, 29.35], [1.52, 1.52, 28.81], [1.52, 0.0, 27.8], [3.05, 1.52, 27.13], [1.52, 0.0, 25.49], [0.0, 1.52, 24.83], [0.0, 0.0, 23.83], [1.53, 1.52, 23.15], [0.0, 0.0, 21.51], [1.51, 1.52, 20.84], [1.52, 0.0, 19.82], [3.05, 1.53, 19.21], [3.05, 3.04, 29.35], [4.57, 4.57, 28.81], [4.57, 3.05, 27.8], [0.0, 4.57, 27.13], [4.57, 3.05, 25.49], [3.05, 4.57, 24.83], [3.05, 3.05, 23.83], [4.57, 4.57, 23.15], [3.05, 3.05, 21.51], [4.58, 4.57, 20.84], [4.58, 3.05, 19.82], [0.0, 4.57, 19.16], [0.0, 3.04, 29.35], [1.52, 4.57, 28.81], [1.52, 3.05, 27.8], [3.05, 4.57, 27.13], [1.52, 3.05, 25.49], [0.0, 4.57, 24.83], [0.0, 3.05, 23.83], [1.53, 4.57, 23.15], [0.0, 3.05, 21.51], [1.51, 4.57, 20.84], [1.52, 3.05, 19.82], [3.05, 4.56, 19.21]], "largest_force_eV_per_A": 0.021}, "run_times": ["structure search with the learned potential PET-MAD and D3 (84 atoms): 216 s on 16 vCPUs (AMD EPYC).", "r²SCAN+rVV10 relaxation of a slab in our DFT code, 2 runs (36 to 84 atoms): 98 to 155 s each on 16 vCPUs (AMD EPYC, Intel Xeon).", "r²SCAN+rVV10 single point of a slab in our DFT code, 2 runs (36 to 84 atoms): 43 to 133 s each on 16 vCPUs (AMD EPYC, Intel Xeon).", "r²SCAN+rVV10 relaxation of a slab in our DFT code (48 atoms): 162 s on 16 vCPUs (Intel Xeon).", "r²SCAN+rVV10 single point of a slab in our DFT code (48 atoms): 205 s on 16 vCPUs (Intel Xeon)."]}